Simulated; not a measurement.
{"formula": "SrPtAuSb2", "space_group": "P2_1/m", "property": "electric field gradients and quadrupole couplings", "method": {"name": "r²SCAN", "program": "dft", "known_error": "These runs use's own PAW data, which differ from the ground state's."}, "notes": ["The gradients are for atoms at rest. Vzz is the tensor's principal value of largest size. A coupling is the size of eQVzz/h, for the isotope's tabulated quadrupole moment Q (Stone, IAEA, INDC(NDS)-0833, 2021). A site's number counts its element's sites in the structure's order.", "Spin–orbit coupling is left out, which can move the gradients at and beside Pt, Au and Sb. In our tests it moved some heavy elements' by next to nothing, and Bi's in Bi₂Se₃ by over half.", "We haven't compared a gradient at Pt with measurement, so the known error doesn't cover it."], "caution": "Some of these results are doubtful; see the notes after them.", "structure": {"cell": {"a": 4.811, "b": 4.723, "c": 10.755, "beta": 91.63}, "sites": [["Sr", "2e", 0.2335, 0.25, 0.249], ["Pt", "2e", 0.2551, 0.25, 0.6174], ["Au", "2e", 0.8027, 0.25, 0.0005], ["Sb", "2e", 0.2945, 0.25, 0.8618], ["Sb", "2e", 0.7487, 0.25, 0.5023]], "relaxed_in": "r²SCAN", "starting_structure": "a calculated one from the Open Quantum Materials Database"}, "values": {"sites": {"Sr": {"Vzz_1e21_V_per_m2": 1.32, "asymmetry": 0.53, "isotope": "87Sr", "quadrupole_coupling_size_MHz": 9.74, "highest_NQR_line_MHz": 1.59}, "Pt": {"Vzz_1e21_V_per_m2": -7.94, "asymmetry": 0.19}, "Au": {"Vzz_1e21_V_per_m2": -3.8, "asymmetry": 0.27, "Vzz_axis": "along c", "isotope": "197Au", "quadrupole_coupling_size_MHz": 50.2, "highest_NQR_line_MHz": 25.4}, "Sb1": {"Vzz_1e21_V_per_m2": -4.83, "asymmetry": 0.06, "isotope": "121Sb", "quadrupole_coupling_size_MHz": 63.4, "highest_NQR_line_MHz": 19.0}, "Sb2": {"Vzz_1e21_V_per_m2": -15.3, "asymmetry": 0.18, "isotope": "121Sb", "quadrupole_coupling_size_MHz": 201, "highest_NQR_line_MHz": 59.8}}}, "ground_state": {"method": "r²SCAN", "program": "dft", "energy_above_hull_meV_per_atom": 45, "magnetic_order": "none"}, "notes_on_the_results": {"notes": ["By Löwdin's projections in the DFT code, Au's d orbitals hold 9.70 electrons, and dxy + dx²−y² − (dxz + dyz)/2 − dz² is +0.01, with z along the axis of Vzz. These counts move charge from anions to cations, so they compare only between sites with like neighbours, and to about 0.03 electron. A positive imbalance makes Vzz more positive, but uneven p orbitals, which aren't counted, often outweigh it.", "The gradient at Pt is what is left of large parts that cancel.", "The gradient at Au is less sure than the known error says. Those of linear gold(I) were 11 to 38% too small, and those of square-planar gold(III) up to 1.9 mm/s off, most of all where the measured one is near zero.", "At Sr, Pt, Sb1 and Sb2, a coarser mesh of k-points may change the gradient by up to a quarter, or by 0.04 × 10²¹ V/m² where it is small."]}, "run_times": {"this_property": ["r²SCAN single point with electric field gradients (10 atoms, 1,620 k-points): 2.9 min on 16 vCPUs (Intel Xeon).", "r²SCAN single point with electric field gradients on a coarser k-mesh as a check (10 atoms, 756 k-points): 1.9 min on 4 vCPUs (Intel Xeon).", "r²SCAN single point (10 atoms, 384 k-points): 21 s on 16 vCPUs (AMD EPYC).", "Together these used 59 vCPU-minutes."]}}